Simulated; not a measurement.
{"formula": "CsPb2F5", "space_group": "I4/mmm", "property": "band gap", "method": {"name": "HSE06, without phonons or spin–orbit coupling, but for the values that name the coupling", "program": "dft", "known_error": "In our tests on ten halides of Tl or Pb, HSE06 without spin–orbit coupling missed the measured gap by 0.3 eV on average, either way."}, "notes": ["The change that spin–orbit coupling makes to the gap is from HSE06 made self-consistent with it.", "In our tests on five halides of Tl or Pb, HSE06's gap with the coupling was 0.4 to 1.0 eV narrower than the measured one.", "Coordinates of k are in the reciprocal axes of the conventional cell."], "values": {"band_gap_eV": 4.77, "gap_type": "direct", "valence_top_at": "zone-boundary point k = (0.5, 0.5, 0)", "conduction_bottom_at": "zone-boundary point k = (0.5, 0.5, 0)", "least_direct_gap_eV": 4.77, "band_gap_with_spin_orbit_eV": 4.29, "least_direct_gap_with_spin_orbit_eV": 4.29}, "structure": {"cell": {"a": 4.701, "c": 13.461}, "sites": [["Cs", "2a", 0, 0, 0], ["Pb", "4e", 0, 0, 0.3281], ["F", "2b", 0, 0, 0.5], ["F", "8g", 0, 0.5, 0.1403]], "relaxed_in": "r²SCAN+rVV10", "starting_structure": "a calculated one from the Alexandria database"}, "ground_state": {"method": "r²SCAN+rVV10", "program": "dft", "energy_above_hull_meV_per_atom": 15, "band_gap_eV": 4.07, "band_gap_with_spin_orbit_eV": 3.58, "magnetic_order": "none"}, "run_times": {"this_property": ["HSE06 single point with band energies (8 atoms, 32 k-points, bands at 2 k-points): 9 s on 16 vCPUs (Intel Xeon).", "HSE06 single point (8 atoms, 32 k-points): 7 s on 16 vCPUs (Intel Xeon).", "HSE06+SOC single point (8 atoms, 32 k-points): 12 s on 16 vCPUs (AMD EPYC).", "Together these used 7.5 vCPU-minutes."]}}